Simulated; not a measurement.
{"formula": "AgGaP2S6", "space_group": "C2", "property": "second-order optical susceptibility", "method": {"name": "r²SCAN perturbation theory to third order, for the electrons at low frequency with the ions held, on the structure from r²SCAN+rVV10", "program": "The DFT code, with our own scripts for the figures over directions", "known_error": "In our tests on CdTe, ZnGeP₂, GaAs and ZnO, whose gaps in r²SCAN are under 1.5 eV, the largest entries were 1.2, 1.2, 1.35 and 3.2 times those measured with infrared light (ZnO's by Zu et al., arXiv:2304.14532), and a smaller entry was far rougher."}, "notes": ["The response has local fields but no excitons, and keeps r²SCAN's own gap, which is about 1.3 eV on its k-mesh, though a mesh can miss the band edges.", "d is half of χ⁽²⁾, in Voigt's notation with x along a, y along b and z normal to both. Symmetry, and Kleinman's at low frequency, gives the entries that aren't listed, and all change sign in the inverted crystal.", "A powder's d is Kurtz and Perry's root mean square over orientations, which ignores phase matching. The largest d is a size, without its sign.", "The remaining notes are on the crystal's structure and ground state.", "r²SCAN+rVV10 puts Cu's and Ag's filled d levels too high, so such a compound's gap is typically 0.6 to 1.1 eV too narrow, and can close."], "structure": {"cell": {"a": 6.043, "b": 10.476, "c": 6.781, "beta": 106.72}, "sites": [["Ag", "2a", 0, 0, 0], ["Ga", "2a", 0, 0.6658, 0], ["P", "4c", 0.0554, 0.3333, 0.1706], ["S", "4c", 0.2174, 0.5035, 0.2537], ["S", "4c", 0.2316, 0.6796, 0.7493], ["S", "4c", 0.2431, 0.3163, 0.7492]], "relaxed_in": "r²SCAN+rVV10", "starting_structure": "a calculated one, made by putting other elements into a structure from the Materials Project or the Crystallography Open Database and relaxing it with the learned potential PET-OMat"}, "values": {"powder_d_pm_per_V": 4.28, "largest_d_with_pump_and_harmonic_polarised_alike_pm_per_V": 8.82, "light_polarised_for_that_d": "along b", "d_pm_per_V": {"d22": -8.82, "d16": 4.79, "d23": 0.67, "d14": -0.24}, "refractive_indices_for_light_polarised": {"at θ = 1° from z and φ = 0° from x": 2.126, "along a": 2.755, "along b": 2.756}, "miller_ratio_pm_per_V": 0.025}, "ground_state": {"method": "r²SCAN+rVV10", "program": "dft", "energy_above_hull_meV_per_atom": 18, "magnetic_order": "none"}, "notes_on_the_results": {"notes": ["Miller's ratio is the powder's d over the cube of the mean linear susceptibility. The run bounds its own numerical error at 0.04 pm/V in an entry of d.", "The remaining notes are on the crystal's structure and ground state.", "The crystal lies 18 meV per atom above another structure of this formula, one built by analogy with a form of AgGaP₂Se₆, in space group Pbca."]}, "run_times": {"this_property": ["r²SCAN DFPT Raman tensors and χ⁽²⁾ with their ground state (10 atoms, 4×4×4 k-mesh, 180-point k-mesh for the density and further k-points of its own for the field's response): 5.8 min on 16 vCPUs (Intel Xeon)."]}}